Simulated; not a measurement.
{"material": "amorphous SiO₂/largely crystalline HfO₂ with an oxide layer of Al, at 10.9×10¹⁴ cations/cm²", "family": "thinner and thicker dipole layers between amorphous silica and largely crystalline hafnia", "design": {"dopant": "Al", "codopant": null, "share": 50, "cations": 12}, "added_cations_1e14_per_cm2": {"Al": 10.88}, "method": "Learned potentials made this structure. NEP89 quenched the two films, and PET-MAD relaxed them, and then, with every mass set to 25 u, melted the middle of the stack at 5000 K, held it at 3200 K for 4.5 ps, cooled it to 1400 K in 9 ps and then to 100 K, and relaxed it. r²SCAN at 500 eV (PAW, Γ point, dipole correction) then relaxed it for up to 12 steps, towards 0.12 eV/Å. Atoms tagged 0 stayed where the potentials put them, and those tagged 2 moved as one body. The undoped stacks' and crystalline oxides' values were calculated beforehand in the DFT code, with the same PAW files. A threshold shift is the vacuum step of a blank, which is the same stack with a layer of HfO₂, less this stack's. The blank's layer has as many cations as this one. What HSE06 adds to the blank is taken from a blank with eight. No cell was tested for whether bonds still join the silica to the hafnia.", "check_against_measurements": "At this dose the method failed its check. With La, Al and Y, mean shifts from the blank were 0.37 V off, where predicting no shift gives 0.29, though the three came out in the measured order. From the stack with no layer, which wasn't the check's zero, they were 0.20 V off. The measured values were interpolated or scaled from other doses, and the other elements and quantities are unchecked at this one. Measured with Al alone, in other stacks: +40 mV for each 10¹⁴/cm² (Suarez-Segovia et al., IEEE Electron Device Letters), and +0.12 V for 0.56 nm of its oxide (Zheng et al., IEEE Transactions on Electron Devices, 2022).", "limits": "There is no silicon channel, gate metal or fixed charge, and the layer was put at the interface by hand. The potentials have no explicit long-range electrostatics. PET-MAD's energies favour large dipoles more than r²SCAN's do, so it probably exaggerates differences between layers. The slab's free faces can set its gap. The melt's height is fixed by an assumed volume for each oxide, which the added thickness mostly repeats.", "note": "This is one small glass. Its step scatters from glass to glass by 0.6 to 1.2 V, depending on the layer, so only the mean of many is a prediction. A state's shares are as the DFT code divides it among the atoms, and another division would give other shares.", "zero_of_the_shifts": "The blank only adds HfO₂ to HfO₂, which should shift nothing, yet its vacuum step lies 0.41 ± 0.05 V from that of the stack with no layer, for an unknown cause. So the zero of these shifts is unsure by about that much, and those from the blank were mostly more negative than the measured ones.", "threshold_shift_of_all_cells_V": {"mean": 0.295, "standard_error": 0.088, "cells": 125, "mean_from_the_stack_with_no_layer": 0.718}, "left_out_of_the_mean_because": "the gap was under 0.2 eV", "r2SCAN": {"vacuum_step_hafnia_less_silica_eV": -2.996, "slab_gap_eV": 0.042, "highest_filled_state_shares": {"Si": 0.04, "O": 0.96, "Hf": 0.0, "Al": 0.0}, "lowest_empty_state_shares": {"Si": 0.0, "O": 0.4, "Hf": 0.59, "Al": 0.01}, "threshold_shift_V": 0.881, "largest_force_left_eV_per_angstrom": 0.076, "dopants": {"Al": {"effective_coordination_number": 3.91, "oxygen_bond_angstrom": 1.774, "share_of_its_oxygens_on_Si": 0.42, "share_of_its_oxygens_on_Hf": 0.61}}, "Si_O_Si_bridges": 39, "oxygens_on_one_Si": 18, "O_O_bonds": 0}, "structure_from_the_learned_potentials": {"cell_angstrom": [10.5, 10.5, 30.0], "elements": "Si O Si O Si O Si Si O O O Si O Si O O O Si O O O O Si O Si O O O O Si O O O O O O Si Si Si Si Si O O O O O Si O O O O O O O O O Si O O O Si Si O O O Si O Si O O Si Si O O Hf Hf O O Hf O Hf O O O O Hf Hf O Hf O Hf O O Hf O O O O O Hf O Hf O O O O Hf O O O O Hf O O Hf O O Hf Hf O O Hf O Hf Hf O Hf O O O Hf O O O Hf O O O O O O Hf Hf O Al Al O Al O Al O Al O O Al Al O O Al O O O O Al O O Al Al O O O Al O O", "tags": "010100001111110111111101100110010010111010000111100000100001010011010010121221122121122112221112211121211111221211112211122212121221221222121222111111111111111111111111111111", "positions_angstrom": [[3.743, 9.258, 7.565], [7.291, 4.646, 13.831], [0.996, 9.025, 6.724], [1.902, 0.052, 10.262], [5.669, 6.847, 7.731], [3.729, 0.395, 7.779], [1.188, 6.043, 6.404], [9.689, 3.949, 6.173], [5.842, 9.344, 16.265], [2.814, 4.107, 14.492], [6.413, 5.146, 11.501], [8.613, 0.322, 9.19], [2.457, 6.031, 12.645], [0.837, 3.418, 11.243], [6.398, 7.084, 9.156], [9.32, 4.863, 16.239], [4.042, 0.872, 11.74], [6.811, 3.913, 12.449], [0.364, 4.533, 10.157], [8.41, 9.116, 9.003], [5.676, 2.755, 12.715], [10.304, 2.191, 11.174], [3.985, 4.706, 6.526], [9.158, 1.128, 13.377], [3.244, 3.543, 15.946], [5.349, 4.508, 5.6], [6.988, 3.467, 7.434], [8.717, 0.333, 10.871], [3.288, 8.413, 13.155], [10.188, 5.199, 8.839], [9.614, 4.097, 7.8], [4.36, 7.152, 11.151], [8.946, 6.193, 9.123], [3.477, 3.138, 6.764], [0.78, 4.089, 12.726], [4.702, 2.614, 8.846], [5.354, 1.142, 12.621], [10.094, 6.157, 15.701], [2.451, 1.008, 11.488], [4.295, 1.884, 7.461], [8.988, 1.728, 11.917], [2.595, 9.152, 6.416], [4.532, 5.652, 7.776], [8.241, 4.316, 5.468], [0.747, 9.041, 8.334], [2.222, 2.594, 11.09], [1.738, 5.002, 13.652], [7.516, 7.868, 11.057], [10.5, 10.334, 18.832], [8.18, 1.117, 6.429], [0.695, 7.567, 6.057], [9.844, 1.242, 8.439], [0.072, 10.287, 6.236], [0.232, 5.026, 5.587], [1.77, 8.001, 10.921], [2.716, 5.594, 6.001], [6.854, 4.629, 6.282], [5.634, 1.477, 6.649], [7.288, 1.22, 8.84], [6.45, 0.136, 12.007], [9.772, 1.103, 6.787], [9.519, 8.592, 14.294], [5.046, 8.304, 7.229], [3.22, 8.6, 8.958], [7.992, 2.974, 11.798], [7.962, 7.534, 9.472], [6.85, 6.189, 6.792], [1.835, 9.057, 9.641], [0.929, 5.877, 8.015], [10.278, 2.436, 5.989], [2.976, 7.387, 11.896], [7.044, 1.832, 7.344], [3.283, 4.701, 17.082], [2.923, 3.112, 22.52], [9.722, 9.057, 17.49], [1.674, 6.604, 24.106], [5.777, 4.859, 24.53], [5.167, 3.159, 19.341], [7.349, 9.837, 20.425], [0.528, 4.855, 24.532], [1.675, 3.107, 24.106], [6.927, 1.247, 20.771], [8.172, 3.106, 22.52], [6.86, 7.862, 20.541], [1.872, 1.993, 19.521], [9.586, 8.354, 23.002], [6.924, 3.107, 24.107], [7.656, 1.977, 15.565], [7.075, 3.181, 20.548], [0.53, 8.355, 24.526], [4.337, 8.359, 23.002], [5.451, 10.108, 22.716], [6.939, 4.154, 17.343], [8.835, 3.15, 17.111], [8.127, 6.753, 18.267], [0.529, 1.357, 24.529], [8.171, 6.61, 22.52], [2.944, 10.224, 18.21], [3.5, 7.642, 16.5], [4.83, 8.345, 14.993], [2.97, 4.86, 24.478], [8.56, 6.592, 20.204], [0.2, 6.603, 22.716], [10.093, 1.27, 20.941], [5.469, 9.874, 19.339], [2.418, 2.26, 16.451], [1.701, 6.703, 20.541], [4.245, 8.262, 20.952], [0.202, 3.107, 22.716], [2.921, 10.106, 22.518], [5.285, 0.71, 14.203], [9.587, 4.855, 23.003], [4.005, 1.307, 20.932], [4.239, 4.948, 20.966], [1.191, 1.252, 17.647], [3.058, 6.737, 19.161], [8.221, 1.36, 24.478], [1.673, 10.105, 24.103], [3.511, 9.984, 20.153], [9.988, 1.542, 16.356], [7.885, 9.811, 18.369], [9.587, 1.357, 23.002], [5.779, 1.357, 24.532], [6.923, 6.608, 24.105], [0.032, 3.154, 20.093], [2.971, 8.357, 24.477], [5.267, 6.581, 20.265], [2.971, 1.359, 24.471], [0.021, 6.794, 19.66], [8.218, 4.858, 24.475], [4.337, 4.858, 23.003], [9.421, 4.721, 20.906], [8.222, 8.358, 24.478], [8.171, 10.108, 22.521], [3.305, 3.165, 20.381], [5.45, 3.107, 22.718], [2.922, 6.607, 22.52], [5.78, 8.36, 24.529], [1.636, 8.95, 20.537], [0.198, 10.106, 22.716], [0.154, 3.095, 18.104], [4.339, 1.357, 23.0], [6.925, 10.107, 24.107], [5.45, 6.609, 22.715], [6.206, 10.159, 17.768], [2.616, 9.236, 16.778], [6.09, 7.368, 13.393], [5.906, 1.658, 15.499], [6.871, 5.263, 20.405], [8.974, 0.909, 15.071], [0.586, 8.677, 14.102], [2.082, 9.575, 13.812], [3.207, 9.721, 15.203], [1.628, 4.484, 20.436], [6.843, 5.962, 17.379], [7.707, 9.524, 11.79], [0.848, 5.756, 14.783], [1.76, 0.475, 12.852], [0.157, 10.004, 20.579], [8.622, 8.991, 13.089], [10.434, 7.318, 16.753], [5.909, 1.336, 17.295], [4.852, 3.089, 15.952], [5.977, 6.816, 11.625], [9.292, 8.778, 20.802], [8.971, 6.987, 14.664], [7.175, 6.292, 14.346], [3.696, 6.288, 17.61], [0.956, 9.814, 16.662], [9.005, 9.609, 15.549], [6.308, 6.617, 15.822], [5.585, 3.061, 17.66], [5.347, 6.288, 18.266], [8.442, 2.941, 19.159]]}, "structure_after_r2SCAN": {"cell_angstrom": [10.5, 10.5, 30.0], "elements": "Si O Si O Si O Si Si O O O Si O Si O O O Si O O O O Si O Si O O O O Si O O O O O O Si Si Si Si Si O O O O O Si O O O O O O O O O Si O O O Si Si O O O Si O Si O O Si Si O O Hf Hf O O Hf O Hf O O O O Hf Hf O Hf O Hf O O Hf O O O O O Hf O Hf O O O O Hf O O O O Hf O O Hf O O Hf Hf O O Hf O Hf Hf O Hf O O O Hf O O O Hf O O O O O O Hf Hf O Al Al O Al O Al O Al O O Al Al O O Al O O O O Al O O Al Al O O O Al O O", "tags": "010100001111110111111101100110010010111010000111100000100001010011010010121221122121122112221112211121211111221211112211122212121221221222121222111111111111111111111111111111", "positions_angstrom": [[3.743, 9.258, 7.565], [7.18, 4.659, 13.711], [0.996, 9.025, 6.724], [1.847, 0.093, 10.184], [5.669, 6.847, 7.731], [3.729, 0.395, 7.779], [1.188, 6.043, 6.404], [9.689, 3.949, 6.173], [5.64, 9.352, 16.147], [2.665, 4.144, 14.364], [6.298, 5.122, 11.386], [8.607, 0.324, 9.152], [2.269, 6.061, 12.571], [0.757, 3.428, 11.218], [6.398, 7.084, 9.156], [9.082, 4.878, 16.095], [3.957, 0.85, 11.644], [6.711, 3.898, 12.335], [0.34, 4.587, 10.176], [8.404, 9.107, 8.982], [5.616, 2.709, 12.669], [10.226, 2.213, 11.078], [3.985, 4.706, 6.526], [9.074, 1.19, 13.299], [3.045, 3.527, 15.797], [5.349, 4.508, 5.6], [6.988, 3.467, 7.434], [8.694, 0.33, 10.828], [3.179, 8.414, 13.073], [10.188, 5.199, 8.839], [9.614, 4.097, 7.8], [4.241, 7.101, 11.077], [8.946, 6.193, 9.123], [3.477, 3.138, 6.764], [0.598, 4.078, 12.706], [4.702, 2.614, 8.846], [5.286, 1.107, 12.479], [9.889, 6.163, 15.588], [2.379, 1.044, 11.404], [4.295, 1.884, 7.461], [8.913, 1.747, 11.824], [2.595, 9.152, 6.416], [4.532, 5.652, 7.776], [8.241, 4.316, 5.468], [0.747, 9.041, 8.334], [2.155, 2.639, 11.098], [1.557, 5.032, 13.572], [7.513, 7.831, 11.024], [10.242, 10.371, 18.69], [8.18, 1.117, 6.429], [0.695, 7.567, 6.057], [9.844, 1.242, 8.439], [0.072, 10.287, 6.236], [0.232, 5.026, 5.587], [1.683, 8.044, 10.878], [2.716, 5.594, 6.001], [6.854, 4.629, 6.282], [5.634, 1.477, 6.649], [7.288, 1.22, 8.84], [6.373, 0.116, 11.84], [9.772, 1.103, 6.787], [9.393, 8.606, 14.19], [5.046, 8.304, 7.229], [3.22, 8.6, 8.958], [7.901, 2.977, 11.683], [7.975, 7.526, 9.444], [6.85, 6.189, 6.792], [1.826, 9.087, 9.602], [0.929, 5.877, 8.015], [10.278, 2.436, 5.989], [2.868, 7.377, 11.817], [7.044, 1.832, 7.344], [3.131, 4.67, 16.949], [2.585, 3.123, 22.35], [9.498, 9.06, 17.366], [1.336, 6.615, 23.936], [5.44, 4.87, 24.36], [4.876, 3.174, 19.17], [7.061, 9.856, 20.266], [0.19, 4.866, 24.363], [1.337, 3.118, 23.936], [6.605, 1.262, 20.625], [7.834, 3.117, 22.351], [6.558, 7.88, 20.394], [1.562, 2.017, 19.371], [9.248, 8.365, 22.832], [6.586, 3.118, 23.937], [7.442, 1.972, 15.43], [6.783, 3.186, 20.365], [0.192, 8.366, 24.357], [3.999, 8.37, 22.832], [5.114, 10.119, 22.547], [6.662, 4.173, 17.193], [8.569, 3.163, 16.944], [7.842, 6.744, 18.128], [0.192, 1.368, 24.359], [7.834, 6.621, 22.35], [2.696, 10.242, 18.057], [3.281, 7.651, 16.298], [4.675, 8.385, 14.808], [2.633, 4.871, 24.308], [8.265, 6.605, 20.048], [-0.138, 6.614, 22.547], [9.774, 1.277, 20.778], [5.194, 9.881, 19.19], [2.17, 2.282, 16.311], [1.427, 6.713, 20.355], [3.91, 8.249, 20.776], [-0.136, 3.118, 22.546], [2.583, 10.117, 22.349], [5.198, 0.596, 14.048], [9.249, 4.866, 22.833], [3.685, 1.325, 20.764], [3.908, 4.981, 20.791], [0.935, 1.265, 17.492], [2.72, 6.756, 18.922], [7.884, 1.371, 24.308], [1.335, 10.116, 23.934], [3.223, 9.996, 19.984], [9.742, 1.531, 16.258], [7.638, 9.818, 18.238], [9.249, 1.368, 22.833], [5.441, 1.368, 24.362], [6.585, 6.619, 23.935], [-0.266, 3.167, 19.921], [2.634, 8.368, 24.307], [4.984, 6.594, 20.096], [2.633, 1.37, 24.302], [-0.272, 6.816, 19.521], [7.88, 4.869, 24.305], [3.999, 4.869, 22.833], [9.097, 4.723, 20.735], [7.884, 8.368, 24.308], [7.833, 10.119, 22.351], [3.004, 3.184, 20.202], [5.113, 3.118, 22.548], [2.584, 6.618, 22.35], [5.442, 8.371, 24.359], [1.34, 8.972, 20.372], [-0.14, 10.117, 22.547], [-0.124, 3.138, 17.946], [4.001, 1.368, 22.831], [6.587, 10.118, 23.938], [5.113, 6.62, 22.545], [5.967, 10.172, 17.632], [2.408, 9.246, 16.608], [5.964, 7.399, 13.231], [5.705, 1.61, 15.346], [6.558, 5.269, 20.251], [8.767, 0.905, 14.949], [0.462, 8.68, 14.009], [1.947, 9.592, 13.686], [3.043, 9.783, 15.083], [1.321, 4.504, 20.28], [6.571, 5.972, 17.214], [7.642, 9.524, 11.657], [0.686, 5.765, 14.731], [1.659, 0.502, 12.752], [-0.139, 10.021, 20.425], [8.52, 9.062, 13.0], [10.206, 7.314, 16.659], [5.694, 1.347, 17.163], [4.625, 3.022, 15.771], [5.891, 6.8, 11.449], [8.997, 8.794, 20.644], [8.815, 7.01, 14.534], [7.011, 6.307, 14.189], [3.445, 6.307, 17.414], [0.737, 9.807, 16.535], [8.826, 9.604, 15.438], [6.106, 6.632, 15.649], [5.319, 3.065, 17.49], [5.081, 6.331, 18.101], [8.15, 2.932, 18.986]]}, "run_times": ["melt and quench of 2 cells with the learned potential PET-MAD, 64 runs (174 atoms): 3,056 to 6,190 s each on 4 vCPUs (AMD EPYC).", "r²SCAN relaxation, 128 runs (174 atoms): 103 to 1,002 s each on 16 vCPUs (AMD EPYC, Intel Xeon).", "HSE06 single point, 4 runs (174 atoms): 357 to 930 s each on 16 vCPUs (AMD EPYC, Intel Xeon)."]}